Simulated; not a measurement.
{"formula": "Pd7Ga", "space_group": "Fm-3m", "property": "optical response and colour of a metal", "method": {"name": "r²SCAN", "program": "dft", "known_error": "In our tests on 21 metals, its reflectance near 633 nm missed the measured one by 4 percentage points in the median, but by 19 to 28 in copper, TiN and AuAl₂, and in an earlier test by 38 in VN."}, "notes": ["The spectrum is that of independent particles, without local fields or spin–orbit coupling. The free electrons' damping isn't calculated, but taken as 0.1 eV. The transitions between bands are smeared by 0.1 eV, and their lifetimes, which would smooth peaks and dips, are left out.", "A reflectance is a flat surface's at normal incidence, and the colour is that of its mirror reflection in daylight. They and ε are means over polarisations. The film is free-standing and has that mean ε, and the sunlight is AM1.5G. The sphere is far smaller than the wavelength, and a value for a range is a mean over photon energy.", "The lowest plasmon is taken as the first energy at which ε₁ rises through zero with an ε₂ under 2, or under 5 if that zero is sharp. The strongest peak of energy loss can lie far higher. Over 8 eV ε₁ often grazes zero, so the plasmon can be many eV wide, and another zero could have counted. Its energy hasn't been tested against measurement."], "structure": {"cell": {"a": 7.787}, "sites": [["Pd", "4a", 0, 0, 0], ["Pd", "24d", 0, 0.25, 0.25], ["Ga", "4b", 0.5, 0.5, 0.5]], "relaxed_in": "r²SCAN", "starting_structure": "a calculated one from the Alexandria database"}, "values": {"unscreened_plasma_energy_of_free_electrons_eV": 4.37, "lowest_plasmon_eV": 22.61, "interband_onset_eV": null, "reflectance_percent": {"450 nm": 58, "550 nm": 66, "633 nm": 70, "650 nm": 71}, "permittivity_at_633_nm": {"ε1": -14, "ε2": 17}, "interband_ε2": {"0.5 eV": 181, "0.75 eV": 100, "1 eV": 53, "1.25 eV": 32, "1.5 eV": 30, "2 eV": 17, "3 eV": 10, "5 eV": 6.5}, "plasmonic_quality_−ε1/ε2_at_633_nm": 0.79, "colour_CIELAB": {"L*": 85, "a*": 0, "b*": 6, "C*": 6}, "sunlight_absorbed_by_an_opaque_piece_percent": 28, "daylight_through_a_10_nm_film_percent": 25, "absorption_of_a_small_sphere_in_water_um2_per_um3": {"400 to 700 nm": 18, "700 to 1350 nm": 3.1}, "mean_interband_ε2_from_800_to_2500_nm": 71}, "ground_state": {"method": "r²SCAN", "program": "dft", "energy_above_hull_meV_per_atom": 25, "magnetic_order": "none"}, "notes_on_the_results": {"notes": ["The mean ε₁ first rises through zero at 7.65 eV, but with an ε₂ of 2.6 that is too damped to count as a plasmon. With such a loss a zero counts only if its width is under a fifth of its energy, and this one's width is 7.22 eV. The lowest zero that is sharp, or has little loss, is the plasmon at 22.61 eV.", "The mean ε₂ of the transitions between bands is already over 1 at 0.3 eV, the lowest energy that is looked at, so no onset is given. A clear window, in which it stays under 1 just above the plasmon, is looked for only where the plasmon lies under 5 eV.", "The absorption of a small sphere of it in water has no strong, clear peak between 0.5 and 5 eV, but rises to 78 μm² per μm³ by 5 eV. The sphere's plasmon needs ε₁ near −3.5 and a small ε₂."]}, "run_times": {"this_property": ["r²SCAN single point with independent-particle optics (8 atoms, 8×8×8 k-mesh, 143 bands, k·p interpolation between the k-points): 52 s on 4 vCPUs (AMD EPYC)."]}}